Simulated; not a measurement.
{"formula": "ZrNi2P2", "space_group": "P-3m1", "property": "orbital make-up of the electronic states", "method": {"name": "r²SCAN, with Löwdin's projections of the states", "program": "our DFT code", "known_error": "In our tests on 61 crystals, our DFT code and VASP agreed within 0.05 eV on a centre and 1 point on a share nine times in ten, but another choice of orbitals often changes a share by 10 to 60% of itself, and typically moves a centre by 0.1 eV, or by 0.3 for an early metal's d and 0.7 for a metal's p."}, "notes": ["Our DFT code projects the states on free atoms' orbitals, made orthogonal by Löwdin's method, and our own script averages over energy, so counts and shares are approximate.", "A shell's centre is the mean energy of the middle 80% of its filled states, over all its element's atoms, and its marks are the means around their 10% and 90% points. Its count includes its share of the bonds, so a formally empty shell has one too.", "Energies are from the Fermi level, and states are counted down to −12 eV, or −17 for Zr 4d and P 3p. A shell may have gaps between its marks, so its centre is a mean and needn't be a level. Weight in a distant band can pull a mark far out, and the centre too.", "Densities of states are of both spins, and are converged to about 5%, except beside narrow peaks and in dips. Those at the Fermi level are averaged over about 0.1 eV, so beside a steep edge they take in its tail.", "The rest of the states lies in shells that aren't named, such as most elements' outer s, or in no orbital, as between the atoms. Most metals' empty p shells aren't projected on, so their neighbours' counts and shares take in part of that weight."], "caution": "The crystal's structure or ground state is in some doubt; see the notes after the results.", "values": {"filled_shells": {"Zr 4d": {"electrons_per_atom": 3.2, "centre_eV": -3.09, "lower_mark_eV": null, "upper_mark_eV": -0.5}, "Ni 3d": {"electrons_per_atom": 8.8, "centre_eV": -2.58, "lower_mark_eV": -4.7, "upper_mark_eV": -1.0}, "P 3p": {"electrons_per_atom": 3.8, "centre_eV": -4.69, "lower_mark_eV": -6.4, "upper_mark_eV": -1.6}}, "states_at_the_fermi_level_per_eV_per_atom": 0.55, "mean_states_per_eV_per_atom_in_ranges_from_the_fermi_level": {"−1.5 to 0 eV": 0.71, "−0.3 to 0 eV": 0.62, "0 to 0.3 eV": 0.59, "0 to 1.5 eV": 0.33}, "shares_at_the_fermi_level_percent": {"Ni 3d": 47, "P 3p": 25, "Zr 4d": 21, "the rest": 7}, "states_at_the_fermi_level_per_eV_per_atom_of_its_element": {"Zr 4d": 0.57, "Ni 3d": 0.65, "P 3p": 0.35}}, "structure": {"cell": {"a": 3.69, "c": 6.066}, "sites": [["Zr", "1a", 0, 0, 0], ["Ni", "2d", "1/3", "2/3", 0.3651], ["P", "2d", "1/3", "2/3", 0.7334]], "relaxed_in": "r²SCAN", "starting_structure": "a calculated one from the Alexandria database"}, "ground_state": {"method": "r²SCAN", "program": "our DFT code", "energy_above_hull_meV_per_atom": 9, "magnetic_order": "antiferromagnetic"}, "notes_on_the_results": {"notes": ["Part of Zr 4d lies far down, among the s bands, which pull its lower mark down to −8.3 eV, so that isn't given as a value.", "Within 1.5 eV of the Fermi level the density of states, per eV and atom and averaged over about 0.1 eV, is highest (0.85) at −0.70 eV. Within 1.5 eV of the Fermi level it is lowest (0.14) at +1.05 eV.", "The remaining notes are on the crystal's structure and ground state.", "Only some starts reach its moments, and DFT often gives such a metal moments that the real one lacks, so this one's may not be real."]}, "run_times": {"this_property": ["Our DFT code, r²SCAN single point with density of states (10 atoms, 363 k-points, 2,646-point k-mesh for the density of states, spin-polarised): 20 s on 16 vCPUs (AMD EPYC)."]}}